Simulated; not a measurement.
{"formula": "Al2Se2S", "space_group": "Imm2", "property": "Seebeck coefficient against doping and temperature", "of": {"carriers": "electrons"}, "method": {"name": "Boltzmann equation at a constant relaxation time, on r²SCAN's bands with spin–orbit coupling and without rVV10", "program": "The DFT code and BoltzTraP2 26.3.1", "known_error": "In our only tests with gaps over 1 eV in r²SCAN, on three oxides and TiCoSb, whose gaps reach 2.2 eV, it fell short of all 14 measured coefficients, typically by a third."}, "notes": ["BoltzTraP2 interpolated the bands from 227 k-points that symmetry leaves distinct, and misses further points near the edges by about 1 meV.", "Each mass is that of one parabolic band with as many electrons and the same conductivity or Seebeck coefficient.", "The values without an axis are for grains of all orientations side by side.", "While one sign of carrier conducts, the coefficient depends on how the relaxation time changes with energy, and not on its length. The second set of values has scattering in proportion to the density of states, which in doped crystals missed measurements by more, nearly always falling short, and sometimes had the wrong sign.", "Doping only moves the Fermi level in the static crystal's bands, which is crude at 10²¹ per cm³. Phonon drag and polarons are left out, and whether the crystal can be so doped or so heated isn't calculated.", "The remaining notes are on the crystal's structure and ground state.", "The gap in r²SCAN+rVV10 is typically 20 to 30% too narrow, by our tests."], "structure": {"cell": {"a": 3.814, "b": 11.353, "c": 5.498}, "sites": [["Al", "4d", 0, 0.1558, 0], ["Se", "4d", 0, 0.3386, 0.2267], ["S", "2a", 0, 0, 0.2333]], "relaxed_in": "r²SCAN+rVV10", "starting_structure": "a calculated one, made by putting other elements into a structure from the Materials Project or the Crystallography Open Database and relaxing it with the learned potential PET-OMat"}, "values": {"net_doping_per_cm3": [1e+18, 1e+19, 1e+20, 1e+21], "seebeck_coefficient_microvolt_per_K": {"300 K": [-399, -215, -100, -32], "600 K": [-532, -339, -173, -62], "900 K": [-608, -411, -228, -91]}, "seebeck_coefficient_with_scattering_by_density_of_states_microvolt_per_K": {"300 K": [-327, -143, -39, -9], "600 K": [-430, -238, -91, -21], "900 K": [-503, -308, -138, -36]}, "seebeck_coefficient_by_axis_microvolt_per_K": {"a": {"300 K": [-395, -210, -92, -35], "600 K": [-522, -328, -166, -68], "900 K": [-601, -405, -225, -99]}, "b": {"300 K": [-397, -213, -101, -26], "600 K": [-530, -337, -172, -47], "900 K": [-602, -405, -221, -68]}, "c": {"300 K": [-414, -233, -116, -34], "600 K": [-557, -363, -189, -66], "900 K": [-627, -430, -242, -95]}}, "conductivity_over_relaxation_time_1e18_per_ohm_m_s": {"300 K": [0.072, 0.72, 6.7, 57], "600 K": [0.068, 0.68, 6.5, 56], "900 K": [0.064, 0.64, 6.3, 54]}, "conductivity_over_relaxation_time_by_axis_1e18_per_ohm_m_s": {"a": {"300 K": [0.12, 1.2, 10, 79], "600 K": [0.1, 1.0, 9.5, 78], "900 K": [0.095, 0.94, 9.0, 77]}, "b": {"300 K": [0.059, 0.58, 5.4, 43], "600 K": [0.055, 0.54, 5.2, 41], "900 K": [0.051, 0.51, 4.9, 38]}, "c": {"300 K": [0.04, 0.41, 4.8, 49], "600 K": [0.045, 0.46, 4.9, 48], "900 K": [0.048, 0.48, 4.9, 46]}}, "fermi_level_above_the_conduction_band_bottom_eV": {"300 K": [-0.05, 0.02, 0.14, 0.42], "600 K": [-0.17, -0.04, 0.11, 0.41], "900 K": [-0.32, -0.14, 0.07, 0.4]}, "conductivity_mass_in_electron_masses": {"300 K": [0.39, 0.39, 0.42, 0.5], "600 K": [0.41, 0.42, 0.43, 0.51], "900 K": [0.44, 0.44, 0.45, 0.52]}, "seebeck_mass_in_electron_masses": {"300 K": [0.48, 0.51, 0.78, 1.1], "600 K": [0.67, 0.69, 0.82, 1.1], "900 K": [0.81, 0.82, 0.88, 1.1]}, "highest_power_factor_over_relaxation_time_1e10_W_per_m_K2_s": {"300 K": 7.0, "600 K": 23, "900 K": 46}, "doping_at_that_power_factor_per_cm3": {"300 K": 2e+20, "600 K": 4e+20, "900 K": 6e+20}, "seebeck_coefficient_at_that_power_factor_microvolt_per_K": {"300 K": -82, "600 K": -98, "900 K": -113}, "with_a_coefficient_of_at_least_100_microvolt_per_K": {"highest_power_factor_over_relaxation_time_1e10_W_per_m_K2_s": {"300 K": 6.8, "600 K": 23}, "doping_at_that_power_factor_per_cm3": {"300 K": 1e+20, "600 K": 4e+20}, "seebeck_coefficient_at_that_power_factor_microvolt_per_K": {"300 K": -100, "600 K": -102}}, "gap_of_these_bands_eV": 2.67}, "ground_state": {"method": "r²SCAN+rVV10", "program": "dft", "energy_above_hull_meV_per_atom": 19, "magnetic_order": "none"}, "notes_on_the_results": {"notes": ["The bands have a gap of 2.67 eV, against a gap of 2.67 eV without spin–orbit coupling.", "Within 0.3 eV of their bottom, the conduction bands have minima at the zone-boundary point k = (0, 1, 0) (one valley) and at the zone-boundary point k = (0.5, 0.5, 0) (2 valleys, 0.10 eV higher). Here k is in the reciprocal axes of the conventional cell. Valleys with a barrier of under 15 meV between them count as one.", "The highest power factor is sought among the dopings of 10¹⁷ to 10²¹ per cm³ that give the coefficient the carriers' own sign, and leave the Fermi level within 0.5 eV of the gap. At 300 and 600 K its coefficient is under 100 μV/K in size, so the carriers' own conduction of heat would leave a poor thermoelectric."]}, "run_times": {"this_property": ["r²SCAN single point, 2 runs (5 atoms): 7 s (72 k-points) and 10 s (320 k-points) on 4 vCPUs (AMD EPYC).", "r²SCAN single point with band energies, 2 runs (5 atoms, 72 k-points): 6 s (bands at 4 k-points) and 11 s (bands at 96 k-points) on 4 vCPUs (AMD EPYC).", "r²SCAN+SOC single point with band energies, 3 runs (5 atoms, 72 k-points): from 8 s (bands at 61 k-points) to 11 s (bands at 129 k-points) on 16 vCPUs (AMD EPYC), summing to 28 s.", "BoltzTraP2, band interpolation and Boltzmann transport (5 atoms, 12 bands, 227 irreducible k-points): 11 s on 4 vCPUs (Intel Xeon).", "BoltzTraP2, band interpolation and search for valleys (5 atoms, 12 bands, 227 irreducible k-points): 4 s on 4 vCPUs (Intel Xeon).", "Together these used 11 vCPU-minutes."]}}